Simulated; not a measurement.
{"formula": "YMg4S5", "space_group": "I4/mmm", "property": "plasma frequency and Fermi velocity", "method": {"name": "r²SCAN", "program": "The DFT code and BoltzTraP2 26.3.1", "known_error": "In our tests on 28 metals, its plasma frequencies missed the measured ones by 13% in the median and were mostly too high, most of all in the magnets Fe and FeSn, at 1.7 and 2.6 times the measured."}, "notes": ["BoltzTraP2 interpolated the bands from 273 irreducible k-points. The sums over the Fermi surface are at 300 K, without spin–orbit coupling. The plasma frequency is Drude's, unscreened. All electrons are taken to have one mean free path λ, which isn't calculated. Correlations that make electrons heavier are left out."], "structure": {"cell": {"a": 3.746, "c": 26.529}, "sites": [["Y", "2a", 0, 0, 0], ["Mg", "4e", 0, 0, 0.2018], ["Mg", "4e", 0, 0, 0.3964], ["S", "2b", 0, 0, 0.5], ["S", "4e", 0, 0, 0.1048], ["S", "4e", 0, 0, 0.2989]], "relaxed_in": "r²SCAN", "starting_structure": "a calculated one from the Alexandria database"}, "values": {"plasma_frequency_eV": 2.94, "rms_fermi_velocity_1e5_m_per_s": 6.31, "resistivity_times_mean_free_path_1e-16_ohm_m2": 39.6, "lowest_plasma_frequency_eV": 0.55, "highest_plasma_frequency_eV": 3.58, "resistivity_times_mean_free_path_along_best_axis_1e-16_ohm_m2": 26.8, "resistivity_times_mean_free_path_along_worst_axis_1e-16_ohm_m2": 771}, "ground_state": {"method": "r²SCAN", "program": "dft", "energy_above_hull_meV_per_atom": 70, "magnetic_order": "none"}, "notes_on_the_results": {"notes": ["The plasma frequency is 3.58 eV in the ab plane and 0.55 along c, with a root mean square of 2.94. On their own k-mesh, these sums have 0.16 states per eV and atom at the Fermi level.", "The resistivity times λ is 26.8 × 10⁻¹⁶ Ω m² in the ab plane and 771 along c, with a harmonic mean of 39.6."]}, "run_times": {"this_property": ["r²SCAN single point with band energies (10 atoms, 256 k-points, bands at 51 k-points): 14 s on 4 vCPUs (AMD EPYC).", "r²SCAN single point with band energies, 4 runs (10 atoms, 256 k-points): from 8 s (bands at 132 k-points) to 15 s (bands at 320 k-points) on 16 vCPUs (AMD EPYC), summing to 46 s.", "BoltzTraP2, band interpolation and Boltzmann transport, 3 runs (10 atoms, 3 bands): from 4 s (51 irreducible k-points) to 4 s (273 irreducible k-points) on 4 vCPUs (Intel Xeon), summing to 12 s.", "Together these used 14 vCPU-minutes."]}}